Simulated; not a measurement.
{"formula": "BaTb2S4", "space_group": "Pnma", "property": "point defect", "of": {"defect": "Tb vacancy", "site": ["Tb", "4c", 0.0697, 0.25, 0.392]}, "method": {"name": "HSE06 supercell at one k-point, with the atoms held where r²SCAN+rVV10 left them after a search in PBEsol, and corrected for its size", "program": "VASP 6.6.1, with our DFT code for the band gap and the permittivities, and pydefect 0.10.1 for the correction", "known_error": "This sort of defect wasn't checked systematically, but donors' levels deeper than 0.1 eV were 0.3 eV from measured ones on average, and anion vacancies' 0.5 eV; it binds localised holes less deeply than our study in r²SCAN, by up to 2 eV in the widest gaps."}, "notes": ["Charges from +3 to −3 were calculated, in a supercell of 84 atoms whose images lie 12.1 Å apart. There, at one mean-value k-point, away from Γ, VASP relaxed 57 defect structures with PBEsol, and then, with r²SCAN+rVV10, the best at each charge that the defect held. A relaxation stops, often at its first step in the second functional, once it is predicted to gain under 4 meV more in the first or 8 meV in the second, and that gain is counted. One that runs out of steps may have up to 50 meV left. The size correction (after Kumagai and Oba) uses a static permittivity of 13.7 to 15.5 by axis. Of two sites it is on the one that is lowest at a charge of −3, by 0.41 eV in PBEsol. Its other charges were started only there, and on another site its levels may differ.", "The remaining notes are on the crystal's structure and ground state.", "Tb is calculated as trivalent, with its 4f electrons held in the core, so their moment and levels are left out. Its PAW file is pslibrary's, regenerated with an added f projector that was set by agreement with VASP.", "The gap in r²SCAN+rVV10 is usually too narrow, but the 4f levels that are left out, above all Pr's and Tb's, can really lie inside a wide gap, and make the real one narrower still."], "caution": "Some of these results are doubtful; see the notes after them.", "values": {"host_band_gap_eV": 2.58, "stable_charges": [3, 1, -1, -3], "transition_levels": [{"charges": "+3/+1", "above_valence_band_eV": 0.23, "below_conduction_band_eV": 2.35}, {"charges": "+1/-1", "above_valence_band_eV": 0.93, "below_conduction_band_eV": 1.65}, {"charges": "-1/-3", "above_valence_band_eV": 1.35, "below_conduction_band_eV": 1.23}]}, "structure": {"cell": {"a": 12.22, "b": 4.044, "c": 14.525}, "sites": [["Ba", "4c", 0.2432, 0.25, 0.1614], ["Tb", "4c", 0.0697, 0.25, 0.392], ["Tb", "4c", 0.0781, 0.25, 0.8979], ["S", "4c", 0.0808, 0.25, 0.5781], ["S", "4c", 0.2916, 0.25, 0.8345], ["S", "4c", 0.3737, 0.25, 0.5229], ["S", "4c", 0.4791, 0.25, 0.2827]], "relaxed_in": "r²SCAN+rVV10", "starting_structure": "a calculated one from the Materials Project"}, "ground_state": {"method": "r²SCAN+rVV10", "program": "our DFT code", "energy_above_hull_meV_per_atom": 0, "magnetic_order_without_4f_moments": "none"}, "notes_on_the_results": {"notes": ["VASP then ran HSE06 on eight of the defect's structures and on the perfect cell, with the atoms held. Those are the states that were stable in r²SCAN or might become so, and the hybrid hasn't tested any other charge. The valence-band top is the perfect cell's highest level, moved by r²SCAN's step from its k-point to the true top, and the gap of 2.6 eV is HSE06's by our DFT code. The 4f electrons of Tb are held in the core, so any band edge, level or trapping that they would bring is left out.", "As the Fermi level rises through the gap, the defect's charge goes from +3 to +1, then −1, then −3. (+3/+1) lies 0.23 eV above the valence-band top and 2.35 eV below the conduction-band bottom. It takes more than one electron at once (negative U), and there the charge +2 lies 0.22 eV higher. (+1/−1) lies 0.93 eV above the valence-band top and 1.65 eV below the conduction-band bottom. It takes more than one electron at once (negative U), and there the charge 0 lies 0.51 eV higher. (−1/−3) lies 1.35 eV above the valence-band top and 1.23 eV below the conduction-band bottom. It takes more than one electron at once (negative U), and there the charge −2 lies 0.27 eV higher.", "Counting from the valence-band top, the study from r²SCAN+rVV10's energies, in the same gap, has (+3/+1) at 0.20 eV; (+1/−1) at 0.87 eV; (−1/−2) at 1.18 eV; (−2/−3) at 1.33 eV. That study's energy at a charge of −2 isn't plain r²SCAN's, whose self-interaction tends to spread a carrier. The trapped hole's energy is taken from its orbital, as calculated in the same structure without that carrier.", "At a charge of −3, its 6 nearest S (at first 2.71 to 2.77 Å away) move about 0.15 Å outwards. At a charge of −1, one S atom nearby moves 1.0 Å towards the site, and then has 1 S at 2.11 Å, while one other S atom moves 0.6 Å towards the site. At a charge of +1, one S atom nearby moves 2.4 Å, into the empty site, and then has 2 S at 2.10 to 2.14 Å. At a charge of +3, one S atom nearby moves 3.2 Å, into the empty site, and then has 3 S at 2.09 to 2.13 Å.", "With self-interaction taken out, the study in r²SCAN traps a hole 1.33 eV from the valence-band top, at a charge of −2. Methods can differ by half an eV or more on such a carrier, even on one structure.", "At a charge of −1 or above, the vacancy's holes can bond the anions around it in many ways. So further starting structures brought those anions together, or moved one towards the empty site. The most promising new structures, if any, were also relaxed in r²SCAN+rVV10, and count where it finds them clearly lower. A still lower one isn't ruled out. That near the valence-band top, and at so high a charge, (+3/+1) may not lie in the gap at all, given the error of the correction for the cell's size.", "At a charge of +3 it has in effect become S on Tb's site beside a vacancy of S. No barrier to that change was calculated, so a plain vacancy may persist, with other levels. Only the nearest neighbours are listed, so longer bonds may be left out.", "HSE06 often makes so wide a gap too narrow, by a few tenths of an eV or, in the widest, by over 2 eV, so levels may lie further from one edge or both than is given, and one just inside the true gap may be missed."]}, "run_times": {"this_property": ["Our DFT code, r²SCAN single point (28 atoms, 12 k-points): 29 s on 4 vCPUs (Intel Xeon).", "Our DFT code, r²SCAN single point (28 atoms, 81 k-points): 12 s on 16 vCPUs (Intel Xeon).", "Our DFT code, r²SCAN single point with band energies (28 atoms, 12 k-points, bands at 45 k-points): 22 s on 16 vCPUs (Intel Xeon).", "Our DFT code, r²SCAN single point with band energies, 2 runs (28 atoms, bands at 4 k-points): 35 s (24 k-points) and 40 s (12 k-points) on 4 vCPUs (Intel Xeon).", "Our DFT code, HSE06 single point (28 atoms, 12 k-points): 2.6 min on 32 vCPUs (Intel Xeon).", "Our DFT code, r²SCAN DFPT Γ-point phonons, permittivity and Born charges with their ground state (28 atoms, 24 k-points, 160-point k-mesh for the field's response in a reduced basis): 34 min on 16 vCPUs (Intel Xeon).", "pydefect, finite-size charge corrections, 75 runs: 2 to 7 s each on 4 vCPUs, summing to 3.1 min.", "Its runs, timed or not, include those on the perfect crystal, and the semilocal search for the defect's structures."]}}